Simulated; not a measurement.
{"material": "amorphous Si₀.₆Y₀.₄O₁.₈ on 3C-SiC", "family": "amorphous insulators on silicon, germanium and other cubic channels", "design": {"channel": "3C-SiC", "host": "Si", "guest": "Y", "share": 0.4, "nitrogen": 0}, "what": "one cell of amorphous Si₀.₆Y₀.₄O₁.₈", "formula": "Y16O72Si24", "method": "Quenched from the melt with the learned potential PET-MAD, which also gave the vibrations, and relaxed with its cell in r²SCAN (our DFT code). The gap with vibrations is from one snapshot, so its difference from the gap at rest is noisy. A gap is at Γ. It passes over one filled level for every 20 anions, and up to as many empty ones that are spread over fewer than ten atoms. The optical permittivity is from r²SCAN in VASP.", "check_against_measurements": {"summary": "This method failed its check, against internal photoemission from one group on 12 channels and photoemission from seven groups on silicon. Between channels, a change in the insulator's conduction edge over the channel's valence edge was 0.68 eV off (root mean square), where 0.5 was allowed and predicting no change gives 0.70. A change of insulator was 0.69 eV off for electrons, against 0.64, and 0.87 for holes, against 0.92. Without silica, both were about twice as far off as predicting no change. Against internal photoemission, the conduction edges of insulators other than silica lay 0.5 eV too low on silicon, on average, and 0.5 eV too high on germanium. Barriers for holes were 0.7 eV too high on average, and Al₂O₃'s and HfO₂'s on silicon 0.9 to 2.3 eV too high. Nine of the alloy channels weren't compared, SiGe among them. The channel's gap, which the barrier for electrons subtracts, is unchecked, as are the density, the permittivity and the bonds.", "properties": {}}, "caveats": ["By our own rule, a cell is partly crystallised if its cations' strongest Bragg peak is over half a perfect crystal's. Glassy ones have 0.15 to 0.4 of it, and some lie between.", "The hybrid's gaps of these glasses can miss those of real films by about 2 eV either way. Silica's is 9.9 eV against a measured 8.9 (Afanas'ev and Stesmans, 2000)."], "quench_ps": 13.8, "partly_crystallised": false, "density_g_cm3": 3.395, "optical_permittivity_zz": 2.736, "gap_ev": {"r2scan": 5.013, "hse06": 6.084, "dielectric_dependent_pbe0": 7.94, "dielectric_dependent_pbe0_with_vibrations": 7.507}, "cations": {"Si": {"anions_around": 4.0, "median_bond_angstrom": 1.624}, "Y": {"anions_around": 6.5, "median_bond_angstrom": 2.31}}, "largest_force_left_ev_angstrom": 0.027, "structure_from_learned_potential": {"lattice_angstrom": [[11.71, 0.0, 0.0], [0.0, 11.71, 0.0], [0.0, 0.0, 11.71]], "sites_fractional": [["O", 0.5654, 0.5888, 0.2258], ["Si", 0.6139, 0.7185, 0.219], ["Si", 0.871, 0.4478, 0.0248], ["Si", 0.8623, 0.053, 0.3091], ["Y", 0.5143, 0.9725, 0.9606], ["O", 0.1416, 0.5653, 0.0218], ["O", 0.6929, 0.4139, 0.2975], ["O", 0.3388, 0.8262, 0.7385], ["Y", 0.9124, 0.7113, 0.9091], ["O", 0.3415, 0.4361, 0.5756], ["O", 0.1087, 0.1629, 0.6156], ["Y", 0.6702, 0.4515, 0.872], ["Si", 0.5647, 0.4521, 0.2512], ["O", 0.7786, 0.9617, 0.8155], ["O", 0.86, 0.5418, 0.1266], ["O", 0.3237, 0.9857, 0.0624], ["O", 0.4037, 0.84, 0.5143], ["O", 0.2171, 0.3588, 0.0791], ["O", 0.2311, 0.4637, 0.3476], ["Si", 0.8496, 0.9177, 0.703], ["Y", 0.0995, 0.7686, 0.6538], ["Y", 0.4905, 0.5444, 0.5197], ["Si", 0.1083, 0.4085, 0.3233], ["Si", 0.6201, 0.0942, 0.3593], ["O", 0.8133, 0.1468, 0.223], ["O", 0.0903, 0.9029, 0.0781], ["Y", 0.0113, 0.416, 0.7834], ["O", 0.947, 0.7397, 0.123], ["O", 0.2977, 0.6548, 0.8788], ["Si", 0.0519, 0.1286, 0.8987], ["O", 0.1122, 0.944, 0.5951], ["Si", 0.0597, 0.047, 0.6685], ["O", 0.9193, 0.0302, 0.6569], ["O", 0.5187, 0.0435, 0.4491], ["O", 0.3774, 0.2661, 0.8567], ["O", 0.0191, 0.4624, 0.4212], ["Y", 0.6223, 0.8538, 0.4782], ["O", 0.9114, 0.9403, 0.2305], ["Y", 0.3816, 0.2929, 0.0711], ["O", 0.0684, 0.6356, 0.8261], ["Si", 0.3132, 0.7757, 0.4254], ["O", 0.7677, 0.3587, 0.0233], ["Si", 0.9599, 0.8806, 0.1172], ["Y", 0.2003, 0.541, 0.5209], ["O", 0.8804, 0.8976, 0.0023], ["O", 0.5654, 0.81, 0.3058], ["O", 0.5724, 0.0802, 0.2316], ["O", 0.7526, 0.7097, 0.2356], ["Y", 0.3339, 0.3058, 0.386], ["Si", 0.1825, 0.5775, 0.8875], ["O", 0.8238, 0.5522, 0.5039], ["O", 0.7057, 0.5359, 0.7043], ["O", 0.1837, 0.0362, 0.2244], ["O", 0.197, 0.4528, 0.8316], ["O", 0.4791, 0.4299, 0.3582], ["Si", 0.711, 0.3352, 0.4115], ["O", 0.5056, 0.0732, 0.8155], ["O", 0.0226, 0.6406, 0.5454], ["O", 0.5341, 0.7997, 0.8835], ["O", 0.6659, 0.4066, 0.5271], ["O", 0.9379, 0.819, 0.7536], ["O", 0.0875, 0.0304, 0.8046], ["O", 0.3528, 0.6439, 0.4353], ["O", 0.9979, 0.3928, 0.0103], ["O", 0.703, 0.0449, 0.0053], ["O", 0.0578, 0.4528, 0.2048], ["O", 0.8376, 0.2968, 0.4299], ["Si", 0.946, 0.5795, 0.4507], ["Si", 0.3461, 0.6848, 0.7512], ["Si", 0.1125, 0.4404, 0.0779], ["O", 0.3085, 0.8576, 0.3151], ["O", 0.0639, 0.2489, 0.8363], ["O", 0.1214, 0.2788, 0.3659], ["O", 0.1817, 0.7851, 0.4713], ["O", 0.5964, 0.7664, 0.0879], ["O", 0.394, 0.2241, 0.5518], ["Si", 0.7705, 0.4682, 0.6023], ["Y", 0.9966, 0.2733, 0.5129], ["Si", 0.603, 0.7079, 0.9611], ["Y", 0.2689, 0.3142, 0.7001], ["O", 0.5407, 0.3718, 0.1411], ["O", 0.612, 0.6833, 0.5322], ["O", 0.2998, 0.0746, 0.4223], ["O", 0.9666, 0.0706, 0.3973], ["O", 0.5133, 0.1712, 0.0063], ["O", 0.3695, 0.021, 0.6328], ["O", 0.7303, 0.7125, 0.8981], ["O", 0.9384, 0.6419, 0.3275], ["O", 0.6016, 0.2902, 0.8332], ["O", 0.7366, 0.0159, 0.3822], ["Si", 0.3976, 0.0923, 0.5192], ["Si", 0.8729, 0.6531, 0.2074], ["Si", 0.1867, 0.0078, 0.0901], ["Y", 0.14, 0.9731, 0.4005], ["O", 0.627, 0.2256, 0.3964], ["O", 0.8622, 0.5161, 0.9018], ["O", 0.5668, 0.5764, 0.9538], ["O", 0.242, 0.6481, 0.6676], ["O", 0.5504, 0.8841, 0.6587], ["O", 0.7672, 0.8542, 0.6149], ["Si", 0.4157, 0.8919, 0.6439], ["Si", 0.5012, 0.2018, 0.864], ["O", 0.1365, 0.1086, 0.0073], ["O", 0.3675, 0.2113, 0.2332], ["Si", 0.8173, 0.0096, 0.9392], ["Y", 0.3802, 0.022, 0.2504], ["Y", 0.6773, 0.2079, 0.1114], ["Y", 0.6363, 0.7257, 0.7143], ["O", 0.9171, 0.1061, 0.9366], ["O", 0.8693, 0.3872, 0.6552], ["O", 0.4647, 0.6324, 0.7082], ["O", 0.1108, 0.3939, 0.6238]]}, "structure_after_r2scan": {"lattice_angstrom": [[11.549, -0.085, 0.242], [-0.085, 11.825, 0.011], [0.242, 0.011, 11.64]], "sites_fractional": [["O", 0.5712, 0.5879, 0.2305], ["Si", 0.6174, 0.7181, 0.223], ["Si", 0.8694, 0.4515, 0.0271], ["Si", 0.8651, 0.0557, 0.3074], ["Y", 0.5168, 0.9816, 0.9483], ["O", 0.1325, 0.5642, 0.0261], ["O", 0.6982, 0.4135, 0.2968], ["O", 0.329, 0.8206, 0.7372], ["Y", 0.9082, 0.7151, 0.9116], ["O", 0.3401, 0.4334, 0.5722], ["O", 0.1137, 0.1607, 0.6113], ["Y", 0.6656, 0.4621, 0.8796], ["Si", 0.5698, 0.4521, 0.2524], ["O", 0.7766, 0.961, 0.8202], ["O", 0.8616, 0.5461, 0.1286], ["O", 0.3309, 0.9887, 0.0562], ["O", 0.4028, 0.8387, 0.512], ["O", 0.2165, 0.3592, 0.0693], ["O", 0.2353, 0.4616, 0.342], ["Si", 0.8495, 0.9189, 0.704], ["Y", 0.1017, 0.7667, 0.656], ["Y", 0.4926, 0.5464, 0.5183], ["Si", 0.1102, 0.4063, 0.3234], ["Si", 0.6192, 0.0948, 0.3604], ["O", 0.8189, 0.1471, 0.2194], ["O", 0.0945, 0.9041, 0.0709], ["Y", 0.0043, 0.4059, 0.7851], ["O", 0.9494, 0.743, 0.1236], ["O", 0.2984, 0.6497, 0.881], ["Si", 0.0606, 0.1268, 0.896], ["O", 0.1129, 0.9408, 0.5913], ["Si", 0.0649, 0.0451, 0.6661], ["O", 0.9221, 0.0323, 0.6603], ["O", 0.5167, 0.0441, 0.4535], ["O", 0.3772, 0.2718, 0.8562], ["O", 0.0223, 0.4628, 0.4245], ["Y", 0.6243, 0.8557, 0.4765], ["O", 0.9143, 0.9415, 0.2314], ["Y", 0.3833, 0.2972, 0.0733], ["O", 0.0719, 0.656, 0.8343], ["Si", 0.3157, 0.7736, 0.4215], ["O", 0.7626, 0.3647, 0.0263], ["Si", 0.962, 0.8822, 0.1159], ["Y", 0.2001, 0.538, 0.5196], ["O", 0.8794, 0.8993, 0.0049], ["O", 0.5632, 0.8086, 0.3086], ["O", 0.5738, 0.0794, 0.2329], ["O", 0.7565, 0.7117, 0.2463], ["Y", 0.3338, 0.3054, 0.3907], ["Si", 0.1752, 0.5818, 0.8906], ["O", 0.821, 0.5458, 0.5034], ["O", 0.7, 0.5353, 0.7047], ["O", 0.1844, 0.0336, 0.221], ["O", 0.1819, 0.4599, 0.8299], ["O", 0.4817, 0.4279, 0.3616], ["Si", 0.7118, 0.3341, 0.4108], ["O", 0.5106, 0.0865, 0.8069], ["O", 0.0191, 0.6367, 0.5522], ["O", 0.5325, 0.8035, 0.889], ["O", 0.6621, 0.4013, 0.529], ["O", 0.9354, 0.821, 0.753], ["O", 0.0951, 0.0288, 0.8013], ["O", 0.357, 0.6439, 0.4312], ["O", 0.9933, 0.3884, 0.0108], ["O", 0.7028, 0.0488, 0.0079], ["O", 0.054, 0.4429, 0.2067], ["O", 0.8385, 0.2944, 0.4283], ["Si", 0.9475, 0.5778, 0.4536], ["Si", 0.3427, 0.6808, 0.7502], ["Si", 0.1087, 0.4363, 0.0763], ["O", 0.3105, 0.8578, 0.3124], ["O", 0.0777, 0.2461, 0.8328], ["O", 0.1227, 0.2789, 0.3688], ["O", 0.1811, 0.7776, 0.4701], ["O", 0.6065, 0.7626, 0.091], ["O", 0.385, 0.2193, 0.5553], ["Si", 0.7654, 0.4625, 0.6047], ["Y", 0.9939, 0.2675, 0.5156], ["Si", 0.5962, 0.7086, 0.9634], ["Y", 0.2636, 0.3112, 0.7028], ["O", 0.5441, 0.375, 0.1418], ["O", 0.6174, 0.6861, 0.5287], ["O", 0.2972, 0.0694, 0.4226], ["O", 0.9671, 0.0711, 0.3966], ["O", 0.5159, 0.1789, 0.0015], ["O", 0.362, 0.0153, 0.6353], ["O", 0.7246, 0.7035, 0.8922], ["O", 0.9448, 0.6418, 0.3294], ["O", 0.6046, 0.3032, 0.8276], ["O", 0.736, 0.0183, 0.3819], ["Si", 0.3904, 0.0891, 0.5215], ["Si", 0.877, 0.6547, 0.2119], ["Si", 0.1914, 0.0085, 0.0852], ["Y", 0.1376, 0.9648, 0.3972], ["O", 0.6254, 0.2263, 0.392], ["O", 0.8655, 0.519, 0.9033], ["O", 0.5506, 0.5804, 0.9593], ["O", 0.2409, 0.6412, 0.6672], ["O", 0.5456, 0.8814, 0.6596], ["O", 0.7678, 0.8585, 0.6147], ["Si", 0.4103, 0.8886, 0.6424], ["Si", 0.5038, 0.2124, 0.8592], ["O", 0.1428, 0.1088, 0.0043], ["O", 0.3684, 0.2122, 0.2342], ["Si", 0.8193, 0.0102, 0.9415], ["Y", 0.3812, 0.0242, 0.2467], ["Y", 0.6783, 0.2091, 0.1137], ["Y", 0.6374, 0.7255, 0.711], ["O", 0.922, 0.1056, 0.9349], ["O", 0.8623, 0.3824, 0.6576], ["O", 0.4647, 0.6333, 0.7051], ["O", 0.1067, 0.3888, 0.6241]]}, "run_times": ["r²SCAN and HSE06 on the channel's crystal in our DFT code (8 atoms): 9 s on 16 vCPUs (AMD EPYC).", "melt, quench and vibrations of the glass with PET-MAD, 6 runs (112 atoms): 1,840 to 2,457 s each on 4 vCPUs (AMD EPYC).", "r²SCAN relaxation of the glass in our DFT code, 6 runs (112 atoms): 93 to 392 s each on 16 vCPUs (AMD EPYC, Intel Xeon).", "levels of the glass in our DFT code, once with HSE06 and twice with dielectric-dependent PBE0, 6 runs (112 atoms): 180 to 493 s each on 16 vCPUs (AMD EPYC, Intel Xeon).", "melt and quench of the insulator on the channel with PET-MAD, 10 runs (234 atoms): 1,128 to 1,567 s each on 16 vCPUs (AMD EPYC).", "r²SCAN relaxation of the stack in our DFT code, 10 runs (234 atoms): 71 to 448 s each on 16 vCPUs (AMD EPYC, Intel Xeon)."]}